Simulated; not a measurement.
{"formula": "Cu2Pt3O8", "space_group": "P-1", "property": "refractive index and optical absorption", "method": {"name": "r²SCAN by independent particles, moved to HSE06's gap, without excitons, local fields, phonons or spin–orbit coupling", "program": "dft", "known_error": "We have no test on magnets, and in our tests on 54 other crystals with direct gaps over 1.2 eV, it missed the refractive index measured below the gap by 3% on average."}, "notes": ["The onsets share the error of HSE06's gap. In our tests on nine magnetic oxides of copper, HSE06's gap was always wider than the measured one, by 1.4 eV on average.", "Coordinates of k are in the reciprocal axes of the conventional cell.", "The remaining notes are on the crystal's structure and ground state.", "r²SCAN binds monovalent Cu in oxides too weakly against divalent Cu and the metal, by about 0.1 eV for each Cu atom in our test against measurement. So it makes Cu₂O unstable against CuO and Cu, though the real one is stable.", "r²SCAN can choose the wrong magnetic order, or give one to a crystal that really has none."], "caution": "Some of these results are doubtful; see the notes after them.", "values": {"refractive_index_at_long_wavelengths": 2.7, "electronic_permittivity": 7.28, "refractive_index_at_589_nm": 3.07, "refractive_index_at_589_nm_by_polarisation": {"at 19° from c": 2.9, "at 25° from a": 3.02, "at 36° from b": 3.29}, "birefringence_at_long_wavelengths": 0.311, "birefringence_at_589_nm": 0.386, "abbe_number": null, "onset_of_direct_absorption_at_1_per_μm_eV": 2.4, "onset_above_band_gap_eV": 0.11, "onset_of_direct_absorption_at_10_per_μm_eV": 2.45, "direct_absorption_at_589_nm_per_μm": 0, "efficiency_of_an_ideal_solar_cell_0.5_μm_thick_by_direct_absorption_percent": 13.7}, "structure": {"cell": {"a": 5.244, "b": 5.286, "c": 5.947, "alpha": 85.29, "beta": 66.23, "gamma": 82.05}, "sites": [["Cu", "2i", 0.2956, 0.0634, 0.3257], ["Pt", "1a", 0, 0, 0], ["Pt", "2i", 0.2489, 0.4945, 0.7444], ["O", "2i", 0.0813, 0.8477, 0.6706], ["O", "2i", 0.13, 0.6414, 0.0825], ["O", "2i", 0.3701, 0.3867, 0.4011], ["O", "2i", 0.3723, 0.1439, 0.8471]], "relaxed_in": "r²SCAN", "starting_structure": "a calculated one from the Alexandria database"}, "ground_state": {"method": "r²SCAN", "program": "dft", "energy_above_hull_meV_per_atom": 74, "magnetic_order": "antiferromagnetic"}, "notes_on_the_results": {"notes": ["Every transition is moved up by 1.80 eV, which makes the least direct gap 2.40 eV, as in HSE06. The band gap in HSE06 is 2.29 eV, and without phonons nothing is absorbed between the two.", "The transition across r²SCAN's least direct gap, at a point near k = (0.24, 0.05, 0.49), is weak: its Kane energy 2|p|²/m is 0.02 eV, as a mean over polarisations. No transition at that point up to 3.0 eV higher has a mean Kane energy of 1 eV. But absorption is strong just above that gap, so the transition across the least direct gap doesn't describe the edge.", "The polarisations' onsets lie close together: their spread, from where one reaches 1 per μm to where all do, is 0.02 eV.", "Up to 9 eV, the mean ε₂, smoothed by 0.1 eV, has peaks of 5.4 at 2.8 eV, 8.0 at 5.1 eV and 6.4 at 8.3 eV.", "The mean index rises by 0.4912 from 656 to 486 nm, for an Abbe number of 4.2, which doesn't count, since the crystal absorbs at or near those wavelengths.", "Sunlight (AM1.5G) offers 9.1 mA/cm² above the band gap of 2.29 eV, of which a film 500 nm thick on a mirror, with no reflection at its front, absorbs 7.5 by direct transitions. With only the radiative loss of a perfect absorber with that gap, a film's efficiency would be 13.7%. That is as uncertain as the absorption near the edge.", "The shift exceeds the gap that it corrects, so the strength of the absorption near the edge is uncertain. Where that absorption is strong, the index is uncertain too, even at long wavelengths. In a magnet one shift for all transitions is crude, and those within an ion's own shell, which colour many such crystals, are missing. If p, d or f levels of Pt form a band edge, spin–orbit coupling mixes them, which can brighten a weak or forbidden transition, though not one that parity forbids.", "The remaining notes are on the crystal's structure and ground state.", "The crystal's relaxation began in space group C2/m with 13 atoms in the primitive cell, and didn't keep that symmetry.", "Against the structure on which the magnetic orders were first compared, the lowest one's relaxation strains the crystal by up to 8.7% and shifts atoms by up to 0.23 Å.", "Without a U, the gap in r²SCAN of a compound with moments on an open d shell can be several times too narrow."]}, "run_times": {"this_property": ["HSE06 single point with band energies (13 atoms, 48 k-points, bands at 8 k-points, spin-polarised): 42 s on 16 vCPUs (AMD EPYC).", "r²SCAN single point with independent-particle optics (13 atoms, 252 k-points, 120 bands, k·p interpolation between the k-points, spin-polarised): 2.2 min on 16 vCPUs (Intel Xeon).", "r²SCAN single point with independent-particle optics (13 atoms, 252 k-points, 1 k-point for the optics, 32 empty bands, spin-polarised): 66 s on 16 vCPUs (AMD EPYC).", "Together these used 63 vCPU-minutes."]}}